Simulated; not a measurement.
{"property": "XPS core-level shifts at a defect", "host": "rutile GeO₂", "formula": "GeO2", "space_group": "P4_2/mnm", "defect": "As on a site of Ge next to Si on a site of Ge", "symbol": "As_Ge–Si_Ge(-1)", "charge": -1, "series": ["Core-level shifts of As in rutile GeO₂", "Core-level shifts of Si in rutile GeO₂", "Core-level shifts of the host's atoms around a guest on a site of Ge next to Si on a site of Ge in rutile GeO₂"], "method": "Every value is calculated by DFT, and not measured, in the plane-wave PAW program VASP 6.6.1. The cell has 144 sites, on a lattice from r²SCAN in our DFT code, with one mean-value k-point, a cutoff of 410 eV, a finer grid for the density than usual and the PAW files As_GW, Ge_d_GW, O and Si_GW. The start is the lowest state of this charge in an earlier search of many sites, shapes and spins, in r²SCAN and HSE06. Its relaxation is in the meta-GGA r²SCAN, as a closed shell. That state's bonds, charges and core levels are used to choose at most three atoms, within 5.5 Å of the defect. On that structure, r²SCAN, the screened hybrid HSE06 and the GGA PBEsol give each one's binding energy as the difference of two total energies (ΔSCF), without and with a whole core hole. Its electron leaves the cell, the valence electrons relax, and the atoms and the other core electrons are held. The hole has no spin, and there is no spin–orbit coupling. Such an energy holds a constant of the PAW file, so only its shift is given, from a reference in the same supercell. Our own code aligns each cell with the perfect one by its far atoms' core levels, and takes out the potential of a charged defect's images, as Kumagai and Oba's point charges (Phys. Rev. B 89, 195205) in the crystal's calculated static permittivity. Bader charges are from critic2, with the smooth valence density summed in the whole density's basins, so they can differ from all-electron ones. The warm-ups start from neutral atoms' density, which in a charged cell draws a harmless warning from VASP's mixer (BRMIX).", "definitions": "A positive shift is to a higher binding energy. It's that between two peaks of one sample, with one Fermi level, in the limit of few defects. A defect that moves the Fermi level also moves all the peaks together, which isn't counted. A charged defect's own potential is counted, with no screening by free carriers or by a nearby defect of the other sign. The initial-state part is from the Kohn–Sham core level in the ground state, and the screening part is the rest, which is negative where the electrons screen the hole better than at the reference. The final state is the one that an SCF with a closed shell reached, and there are no satellites, widths or intensities. Few atoms lie beside a dilute defect, so a shift doesn't show that its peak could be seen. A small v is a vacancy.", "lab_check": "This method missed its lab check, whose mark was a mean miss of 25%. On 36 shifts of a host's atom with one or two known bonds changed, r²SCAN's mean miss was 0.63 eV, or 56% of the measured shifts' mean size (59% in HSE06 and 52% in PBEsol). Of the 34 that were measured at 0.3 eV or more, it gave 33 the right sign and 1 almost no shift, but it gave the smaller shift of Si–H in silicon the wrong sign. All are lines of O, C, Si, Ge or As, so no metal's line was checked, and none was measured at a lone defect in a bulk crystal. They are of the same bond at a surface, at an interface or in a film, where its strain, screening and charge differ. Our shift was too large in 13 of the 14 where our defect was charged (mostly O–H), and too small in 15 of the 22 where it was neutral. On 6 shifts between two forms of a guest, mostly in heavily doped or implanted samples, r²SCAN's mean miss was 2.55 eV (89%), with every sign right. Most of that miss is from two shifts in SiO₂ between forms of opposite charge, which it made about 2.5 times too large.", "known_error": "In our tests in r²SCAN, a cell about twice as large moved 35 shifts at 16 charged defects by a mean 0.02 eV (1.5% of their mean size) and at most 0.08, and 12 shifts at 6 neutral ones by a mean 0.04 eV (6%) and at most 0.15, at a deep defect in silicon. A cutoff of 600 eV with harder PAW files for the light elements moved 20 shifts by a mean 0.01 eV (0.7%). Like atoms' core levels in the perfect cells differ by up to 0.04 eV, and mostly by under 0.01, so a shift of under 0.1 eV means little. Searching 61 defects again, with three times the random moves, found a lower state at 7 of their 183 stable charges (4%).", "notes": ["This PAW file for As freezes the shallow 3d shell that holds the hole, which can put its shifts off, above all beside O or F. ", "In our tests on a few gas molecules, the frozen core of this PAW file for Si made Si 2p shifts about 10% larger than all-electron ΔSCF's in PySCF with bonds to F or Cl, and about 20% with bonds to O."], "lines": [{"line": "As 3d", "atom": "As1", "which": "the defect's own As", "neighbours_in_r²SCAN": "6 O at 2.02 to 2.05 Å", "Bader_charge_in_r²SCAN_e": 1.91, "against": "the line of As_Ge(+1) in the same crystal", "shift_eV": {"r²SCAN": -2.85, "HSE06": -2.77, "PBEsol": -2.59}, "agreement_between_methods": "The three methods agree on the sign. They span 0.26 eV, or 10% of their mean size.", "parts_in_r²SCAN_eV": {"initial_state": -3.15, "screening": 0.3}, "alignment_and_images_included_in_r²SCAN_eV": -0.49, "reference_sites_in_r²SCAN": [{"neighbours": "6 O at 1.83 to 1.86 Å", "Bader_charge_e": 2.79}]}, {"line": "Si 2p", "atom": "Si2", "which": "the defect's own Si", "neighbours_in_r²SCAN": "6 O at 1.74 to 1.87 Å", "Bader_charge_in_r²SCAN_e": 3.25, "against": "the line of Si_Ge(0) in the same crystal", "shift_eV": {"r²SCAN": -0.6, "HSE06": -0.63, "PBEsol": -0.55}, "agreement_between_methods": "The three methods agree on the sign. They span 0.08 eV, or 13% of their mean size.", "parts_in_r²SCAN_eV": {"initial_state": -0.58, "screening": -0.02}, "alignment_and_images_included_in_r²SCAN_eV": -0.21, "reference_sites_in_r²SCAN": [{"neighbours": "6 O at 1.79 to 1.85 Å", "Bader_charge_e": 3.25}]}, {"line": "O 1s", "atom": "O3", "which": "the O whose bonds the defect changes most, or one of several such, which is on or near a site of its own, 1.7 Å from the nearest part of the defect", "neighbours_in_r²SCAN": "1 Si at 1.74 Å, 1 Ge at 1.88 Å and 1 As at 2.05 Å", "Bader_charge_in_r²SCAN_e": -1.4, "against": "the line of O in the perfect crystal", "shift_eV": {"r²SCAN": -1.05, "HSE06": -1.13, "PBEsol": -0.94}, "agreement_between_methods": "The three methods agree on the sign. They span 0.19 eV, or 18% of their mean size.", "parts_in_r²SCAN_eV": {"initial_state": -0.9, "screening": -0.15}, "alignment_and_images_included_in_r²SCAN_eV": -0.19, "reference_sites_in_r²SCAN": [{"neighbours": "3 Ge at 1.88 to 1.91 Å", "Bader_charge_e": -1.29}]}], "structure_in_r²SCAN": {"shape": "One As lies on a 6-fold site of Ge, with 6 O at 2.02 to 2.05 Å. One Si lies on a 6-fold site of Ge, with 6 O at 1.74 to 1.87 Å. Those two atoms are 2.88 Å apart.", "largest_force_eV_per_Å": 0.03, "triplet_above_the_closed_shell_at_this_structure_and_k_point_eV": 1.63, "nearest_and_most_shifted_atoms": {"columns": "atom, x, y and z (Å from the defect's middle), Bader charge (e), and initial-state shift (eV; As 3d, Ge 2p, O 1s and Si 2p) from its own site in the perfect crystal, or for one of the defect's own atoms from its reference", "rows": ["As1 0.000 0.000 -1.438 +1.91 -3.15", "Si2 0.001 0.000 1.439 +3.25 -0.58", "O3 0.865 -0.864 0.204 -1.40 -0.90", "O4 -0.864 0.864 0.204 -1.40 -0.90", "O5 -0.829 0.830 2.792 -1.41 -0.34", "O6 0.830 -0.830 2.792 -1.41 -0.34", "O7 1.323 1.323 1.413 -1.38 -0.48", "O8 -1.323 -1.323 1.413 -1.38 -0.48", "O9 -1.428 -1.429 -1.475 -1.25 -0.52", "O10 1.429 1.428 -1.475 -1.25 -0.52", "O11 0.894 -0.894 -3.048 -1.27 -0.79", "O12 -0.894 0.894 -3.049 -1.27 -0.80", "Ge13 0.000 0.000 4.255 +2.57 -0.21", "Ge14 0.000 0.000 -4.380 +2.59 -0.50", "O15 -3.023 1.321 -1.464 -1.29 -0.17", "O16 -1.321 3.023 -1.464 -1.29 -0.17"]}, "references": {"As_Ge(+1)": "One As lies on a 6-fold site of Ge, with 6 O at 1.83 to 1.86 Å.", "Si_Ge(0)": "One Si lies on a 6-fold site of Ge, with 6 O at 1.79 to 1.85 Å."}, "primitive_cell_Å": ["0.0000 0.0000 2.8701", "4.4116 0.0000 0.0000", "0.0000 4.4116 0.0000"], "supercell_matrix": [[3, 0, 2], [-3, 2, 0], [-3, 0, 2]], "nearest_image_Å": 12.3}, "run_times": ["r²SCAN relaxation in VASP, with core levels and a triplet's single point, 3 runs (144 atoms): 695 to 949 s each on 16 vCPUs (AMD EPYC, Intel Xeon).", "r²SCAN relaxation of the perfect cell in VASP, with core levels (144 atoms): 446 s on 16 vCPUs (AMD EPYC).", "r²SCAN single point in VASP, and its Bader charges in critic2, 4 runs (144 atoms): 398 to 471 s each on 16 vCPUs (AMD EPYC, Intel Xeon).", "r²SCAN single points without a core hole and with each, in VASP, from a semilocal warm-up, 4 runs (144 atoms): 425 to 1,391 s each on 16 vCPUs (AMD EPYC, Intel Xeon).", "HSE06 single point without a core hole, in VASP, from a semilocal warm-up, 4 runs (144 atoms): 1,072 to 1,445 s each on 16 vCPUs (AMD EPYC).", "HSE06 single point with a core hole, in VASP, from a semilocal warm-up, 6 runs (144 atoms): 971 to 1,624 s each on 16 vCPUs (AMD EPYC, Intel Xeon).", "PBEsol single points without a core hole and with each, in VASP, from a semilocal warm-up, 4 runs (144 atoms): 212 to 602 s each on 16 vCPUs (AMD EPYC).", "PBEsol single point without a core hole, in VASP, from a semilocal warm-up (144 atoms): 263 s on 16 vCPUs (AMD EPYC)."]}